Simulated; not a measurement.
{"formula": "LiPa2PuS4", "space_group": "P2/m", "property": "orbital make-up of the electronic states", "method": {"name": "r²SCAN, with Löwdin's projections of the states", "program": "our DFT code", "known_error": "In our tests on 61 crystals, our DFT code and VASP agreed within 0.05 eV on a centre and 1 point on a share nine times in ten, but another choice of orbitals often changes a share by 10 to 60% of itself, and typically moves a centre by 0.1 eV, or by 0.3 for an early metal's d and 0.7 for a metal's p."}, "notes": ["Our DFT code projects the states on free atoms' orbitals, made orthogonal by Löwdin's method, and our own script averages over energy, so counts and shares are approximate.", "A shell's centre is the mean energy of the middle 80% of its filled states, over all its element's atoms, and its marks are the means around their 10% and 90% points. Its count includes its share of the bonds, so a formally empty shell has one too.", "Energies are from the Fermi level, and states are counted down to −12 eV, or −17 for Pa 6d, Pu 6d and S 3p. A shell may have gaps between its marks, so its centre is a mean and needn't be a level. Weight in a distant band can pull a mark far out, and the centre too.", "In reality the 5f states of Pa and Pu are much changed by spin–orbit coupling and by correlation, which are left out, so their figures are only a rough guide.", "Densities of states are of both spins, and are converged to about 5%, except beside narrow peaks and in dips. Those at the Fermi level are averaged over about 0.1 eV, so beside a steep edge they take in its tail.", "The rest of the states lies in shells that aren't named, such as most elements' outer s, or in no orbital, as between the atoms. Most metals' empty p shells aren't projected on, so their neighbours' counts and shares take in part of that weight.", "The d shells of Pa and Pu are wide enough to take in part of the neighbours' states, so their weight in the filled states and at the Fermi level can be too high.", "The remaining notes are on the crystal's structure and ground state.", "Few compounds of Pa have been made, so a missing competing phase is likelier than usual.", "A partly filled 5f shell has several states in r²SCAN, and a calculation can end in one that is up to 0.1 eV per atom above the lowest, with another gap and another ranking of the magnetic orders. In our tests, r²SCAN's volumes for metals with moments on uranium, plutonium or americium ran from 6% too small to 15% too large.", "DFT can miss strong correlation in the 5f bands of protactinium and plutonium, so the real states at the Fermi level may be quite different.", "r²SCAN can give a metal moments that are too large, or that the real one lacks, and can choose the wrong order."], "caution": "The crystal's structure or ground state is in some doubt; see the notes after the results.", "structure": {"cell": {"a": 6.59, "b": 3.791, "c": 7.061, "beta": 107.92}, "sites": [["Li", "1a", 0, 0, 0], ["Pa", "1f", 0, 0.5, 0.5], ["Pa", "1g", 0.5, 0, 0.5], ["Pu", "1e", 0.5, 0.5, 0], ["S", "2m", 0.2432, 0, 0.7585], ["S", "2n", 0.2377, 0.5, 0.2387]], "relaxed_in": "r²SCAN", "starting_structure": "a calculated one from the Alexandria database"}, "values": {"filled_shells": {"Pa 6d": {"electrons_per_atom": 2.8, "centre_eV": null, "lower_mark_eV": null, "upper_mark_eV": -0.5}, "Pa 5f": {"electrons_per_atom": 1.7, "centre_eV": -1.23, "lower_mark_eV": -4.5, "upper_mark_eV": -0.2}, "Pu 6d": {"electrons_per_atom": 2.2, "centre_eV": null, "lower_mark_eV": null, "upper_mark_eV": -0.6}, "Pu 5f": {"electrons_per_atom": 5.5, "centre_eV": -0.91, "lower_mark_eV": -2.2, "upper_mark_eV": -0.2}, "S 3p": {"electrons_per_atom": 4.3, "centre_eV": -4.55, "lower_mark_eV": -5.9, "upper_mark_eV": -3.5}}, "states_at_the_fermi_level_per_eV_per_atom": 0.49, "mean_states_per_eV_per_atom_in_ranges_from_the_fermi_level": {"−1.5 to 0 eV": 0.89, "−0.3 to 0 eV": 0.89, "0 to 0.3 eV": 0.89, "0 to 1.5 eV": 1.94}, "shares_at_the_fermi_level_percent": {"Pu 5f": 51, "Pa 5f": 22, "Pa 6d": 12, "Pu 6d": 8, "S 3p": 4, "the rest": 3}, "states_at_the_fermi_level_per_eV_per_atom_of_its_element": {"Pa 6d": 0.23, "Pa 5f": 0.42, "Pu 6d": 0.3, "Pu 5f": 1.99, "S 3p": 0.04}}, "ground_state": {"method": "r²SCAN", "program": "our DFT code", "energy_above_hull_meV_per_atom": 39, "magnetic_order": "ferrimagnetic"}, "notes_on_the_results": {"notes": ["Part of Pa 6d lies far down, among the s bands, which pull its lower mark down to −11.3 eV, and can pull its centre too, which comes out at −3.83 eV, so neither is given as a value.", "Part of Pu 6d lies far down, among the s bands, which pull its lower mark down to −14.0 eV, and can pull its centre too, which comes out at −5.05 eV, so neither is given as a value.", "Within 1.5 eV of the Fermi level the density of states, per eV and atom and averaged over about 0.1 eV, is highest (3.68) at +1.20 eV. It stays above half of that from +0.93 to +1.48 eV. Within 1.5 eV of the Fermi level it is lowest (0.37) at the lower end of that range.", "The remaining notes are on the crystal's structure and ground state.", "The ground state's moments on protactinium and plutonium are the spins alone, without the orbital moments that spin–orbit coupling brings. The real moments on protactinium and plutonium, and their order, may be quite different, and in many such metals they vanish."]}, "run_times": {"this_property": ["Our DFT code, r²SCAN single point with density of states (8 atoms, 324 k-points, 1,870-point k-mesh for the density of states, spin-polarised): 96 s on 16 vCPUs (Intel Xeon)."]}}